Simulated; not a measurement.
{"material": "amorphous Zr₀.₆Sc₀.₄O₁.₈ on 4H-SiC", "family": "amorphous insulators on GaN and silicon carbide", "design": {"channel": "4H-SiC", "host": "Zr", "guest": "Sc", "share": 0.4, "nitrogen": 0}, "what": "one periodic stack of amorphous Zr₀.₆Sc₀.₄O₁.₈ and 4H-SiC(0001), with two interfaces", "formula": "Sc14Zr21C120H24O75Si120", "method": "Quenched from the melt with the learned potential PET-MAD, and partly relaxed in r²SCAN with the channel's inner planes held. The barriers use this stack's line-up, HSE06 edges for the channel, and dielectric-dependent PBE0 edges for the vibrating glass. The channel is two mirrored halves, whose backs are capped with hydrogen and face each other across a gap.", "check_against_measurements": {"summary": "Barriers for holes were compared with 18 photoemission values from three groups, mostly of simple oxides on GaN. A change of insulator within one group's values was 0.63 eV off, against 1.03 eV for predicting no change, but among the metal oxides alone it was hardly better than predicting no change. Barriers for electrons failed the same check (1.6 eV off, no better than no change), and oxynitrides, the interface's own dipole and the other properties are unchecked.", "properties": {"barrier for holes": {"bar": "missed, with an error in a change of 0.63 eV, where 0.5 was allowed and predicting no change gives 1.03", "least_change_taken_as_resolved": "0.65 eV"}}, "failed": {"barrier for electrons": "an error in a change of 1.63 eV, against a bar of 0.50 and 1.60 for predicting no change"}}, "known_limit": "Against 12 measured cases on GaN and SiC, ten of this method's conduction edges were within about 0.8 eV, as often high as low. MgO's was about 3 eV too low, and that of an oxide of Al and Ti 1.5 eV too high. So a change in the barrier for electrons between insulators was no better than predicting none.", "caveats": ["By our own rule, a cell is partly crystallised if its cations' strongest Bragg peak is over half a perfect crystal's. Glassy ones have 0.15 to 0.4 of it, and some lie between.", "The hybrid's gaps of these glasses can miss those of real films by about 2 eV either way. Silica's is 9.9 eV against a measured 8.9 (Afanas'ev and Stesmans, 2000), and MgO's barriers on GaN are 2.3 eV for holes and 0.1 for electrons, against a measured 1.2 and 2.8 (Supardan and colleagues, 2019)."], "quench_ps": 13.8, "partly_crystallised": false, "strongest_bragg_peak_of_the_cations": 0.323, "barriers_ev": {"electrons": 0.299, "holes": 2.257}, "r2scan_gap_at_one_k_point_ev": 2.669, "largest_force_left_ev_angstrom": 0.103, "structure_from_learned_potential": {"lattice_angstrom": [[9.228, 5.328, 0.0], [-9.228, 5.328, 0.0], [0.0, 0.0, 46.63]], "sites_fractional": [["Si", 0.0033, 0.5085, 0.5891], ["Si", 0.1678, 0.8414, 0.5868], ["Si", 0.0041, 0.0111, 0.5881], ["Si", 0.1702, 0.3418, 0.5883], ["Si", 0.3349, 0.6733, 0.5868], ["Si", 0.3361, 0.1759, 0.5887], ["Si", 0.5032, 0.5061, 0.5874], ["Si", 0.6681, 0.8383, 0.5867], ["Si", 0.4992, 0.0071, 0.5872], ["Si", 0.6678, 0.3389, 0.5876], ["Si", 0.8372, 0.6766, 0.5878], ["Si", 0.8281, 0.1671, 0.5895], ["C", 0.1684, 0.6733, 0.5739], ["C", 0.3335, 0.0076, 0.5743], ["C", 0.1695, 0.1748, 0.5745], ["C", 0.3361, 0.5063, 0.5743], ["C", 0.5016, 0.8392, 0.574], ["C", 0.5016, 0.3395, 0.5741], ["C", 0.6685, 0.6716, 0.5741], ["C", 0.8351, 0.0051, 0.5746], ["C", 0.6675, 0.172, 0.5741], ["C", 0.8362, 0.5073, 0.5752], ["C", 0.0021, 0.8423, 0.5741], ["C", 0.9988, 0.3368, 0.5764], ["Si", 0.1667, 0.6676, 0.5337], ["Si", 0.3333, 0.0016, 0.5338], ["Si", 0.1672, 0.168, 0.534], ["Si", 0.3337, 0.5007, 0.5337], ["Si", 0.5002, 0.8343, 0.5336], ["Si", 0.5, 0.3341, 0.5338], ["Si", 0.6669, 0.6672, 0.5336], ["Si", 0.8338, 0.0011, 0.5339], ["Si", 0.6671, 0.1676, 0.5338], ["Si", 0.834, 0.5012, 0.5343], ["Si", 0.0002, 0.8349, 0.5337], ["Si", 0.9993, 0.3336, 0.5347], ["C", 0.1667, 0.5, 0.5203], ["C", 0.3333, 0.8333, 0.5203], ["C", 0.1667, 1.0, 0.5203], ["C", 0.3333, 0.3333, 0.5203], ["C", 0.5, 0.6667, 0.5203], ["C", 0.5, 0.1667, 0.5203], ["C", 0.6667, 0.5, 0.5203], ["C", 0.8333, 0.8333, 0.5203], ["C", 0.6667, 1.0, 0.5203], ["C", 0.8333, 0.3333, 0.5203], ["C", 0.0, 0.6667, 0.5203], ["C", 0.0, 0.1667, 0.5203], ["Si", 0.1667, 0.5, 0.4797], ["Si", 0.3333, 0.8333, 0.4797], ["Si", 0.1667, 1.0, 0.4797], ["Si", 0.3333, 0.3333, 0.4797], ["Si", 0.5, 0.6667, 0.4797], ["Si", 0.5, 0.1667, 0.4797], ["Si", 0.6667, 0.5, 0.4797], ["Si", 0.8333, 0.8333, 0.4797], ["Si", 0.6667, 1.0, 0.4797], ["Si", 0.8333, 0.3333, 0.4797], ["Si", 0.0, 0.6667, 0.4797], ["Si", 0.0, 0.1667, 0.4797], ["C", 0.1667, 0.6667, 0.4662], ["C", 0.3333, 0.0, 0.4662], ["C", 0.1667, 0.1667, 0.4662], ["C", 0.3333, 0.5, 0.4662], ["C", 0.5, 0.8333, 0.4662], ["C", 0.5, 0.3333, 0.4662], ["C", 0.6667, 0.6667, 0.4662], ["C", 0.8333, 0.0, 0.4662], ["C", 0.6667, 0.1667, 0.4662], ["C", 0.8333, 0.5, 0.4662], ["C", 0.0, 0.8333, 0.4662], ["C", 0.0, 0.3333, 0.4662], ["Si", 0.1667, 0.6667, 0.4257], ["Si", 0.3333, 0.0, 0.4257], ["Si", 0.1667, 0.1667, 0.4257], ["Si", 0.3333, 0.5, 0.4257], ["Si", 0.5, 0.8333, 0.4257], ["Si", 0.5, 0.3333, 0.4257], ["Si", 0.6667, 0.6667, 0.4257], ["Si", 0.8333, 0.0, 0.4257], ["Si", 0.6667, 0.1667, 0.4257], ["Si", 0.8333, 0.5, 0.4257], ["Si", 0.0, 0.8333, 0.4257], ["Si", 0.0, 0.3333, 0.4257], ["C", 1.0, 0.5, 0.4123], ["C", 0.1667, 0.8333, 0.4123], ["C", 0.0, 0.0, 0.4123], ["C", 0.1667, 0.3333, 0.4123], ["C", 0.3333, 0.6667, 0.4123], ["C", 0.3333, 0.1667, 0.4123], ["C", 0.5, 0.5, 0.4123], ["C", 0.6667, 0.8333, 0.4123], ["C", 0.5, 1.0, 0.4123], ["C", 0.6667, 0.3333, 0.4123], ["C", 0.8333, 0.6667, 0.4123], ["C", 0.8333, 0.1667, 0.4123], ["Si", 1.0, 0.5, 0.3717], ["Si", 0.1667, 0.8333, 0.3717], ["Si", 0.0, 0.0, 0.3717], ["Si", 0.1667, 0.3333, 0.3717], ["Si", 0.3333, 0.6667, 0.3717], ["Si", 0.3333, 0.1667, 0.3717], ["Si", 0.5, 0.5, 0.3717], ["Si", 0.6667, 0.8333, 0.3717], ["Si", 0.5, 1.0, 0.3717], ["Si", 0.6667, 0.3333, 0.3717], ["Si", 0.8333, 0.6667, 0.3717], ["Si", 0.8333, 0.1667, 0.3717], ["C", 0.1667, 0.6667, 0.3582], ["C", 0.3333, 0.0, 0.3582], ["C", 0.1667, 0.1667, 0.3582], ["C", 0.3333, 0.5, 0.3582], ["C", 0.5, 0.8333, 0.3582], ["C", 0.5, 0.3333, 0.3582], ["C", 0.6667, 0.6667, 0.3582], ["C", 0.8333, 0.0, 0.3582], ["C", 0.6667, 0.1667, 0.3582], ["C", 0.8333, 0.5, 0.3582], ["C", 0.0, 0.8333, 0.3582], ["C", 0.0, 0.3333, 0.3582], ["H", 0.1667, 0.6667, 0.3352], ["H", 0.3333, 0.0, 0.3352], ["H", 0.1667, 0.1667, 0.3352], ["H", 0.3333, 0.5, 0.3352], ["H", 0.5, 0.8333, 0.3352], ["H", 0.5, 0.3333, 0.3352], ["H", 0.6667, 0.6667, 0.3352], ["H", 0.8333, 0.0, 0.3352], ["H", 0.6667, 0.1667, 0.3352], ["H", 0.8333, 0.5, 0.3352], ["H", 0.0, 0.8333, 0.3352], ["H", 0.0, 0.3333, 0.3352], ["Si", 0.9997, 0.5001, 0.9982], ["Si", 0.1619, 0.8325, 0.9988], ["Si", 0.9986, 0.9989, 0.0002], ["Si", 0.1645, 0.3323, 0.0013], ["Si", 0.3312, 0.6648, 0.999], ["Si", 0.3307, 0.1678, 0.0014], ["Si", 0.4988, 0.5024, 0.9982], ["Si", 0.6671, 0.8375, 0.0006], ["Si", 0.4987, 0.0027, 0.9997], ["Si", 0.6646, 0.3349, 0.9986], ["Si", 0.8293, 0.6701, 0.9996], ["Si", 0.8322, 0.1669, 0.9988], ["C", 0.1655, 0.6671, 0.0123], ["C", 0.3306, 0.9993, 0.0129], ["C", 0.1638, 0.1659, 0.0141], ["C", 0.3324, 0.5001, 0.0132], ["C", 0.4971, 0.834, 0.0125], ["C", 0.4989, 0.3359, 0.013], ["C", 0.6634, 0.6679, 0.0134], ["C", 0.834, 0.002, 0.0135], ["C", 0.6659, 0.1685, 0.0131], ["C", 0.833, 0.502, 0.0116], ["C", 0.9979, 0.8331, 0.0137], ["C", 0.9979, 0.334, 0.013], ["Si", 0.1663, 0.6666, 0.0534], ["Si", 0.3329, 0.9995, 0.0538], ["Si", 0.166, 0.1664, 0.0544], ["Si", 0.3336, 0.5003, 0.0538], ["Si", 0.4992, 0.8333, 0.0536], ["Si", 0.5002, 0.3343, 0.0536], ["Si", 0.666, 0.6667, 0.0538], ["Si", 0.8336, 0.0004, 0.0539], ["Si", 0.6667, 0.1672, 0.0536], ["Si", 0.8335, 0.5003, 0.0531], ["Si", 0.9995, 0.8331, 0.0539], ["Si", 0.9993, 0.3336, 0.0537], ["C", 0.1667, 0.5, 0.0674], ["C", 0.3333, 0.8333, 0.0674], ["C", 0.1667, 1.0, 0.0674], ["C", 0.3333, 0.3333, 0.0674], ["C", 0.5, 0.6667, 0.0674], ["C", 0.5, 0.1667, 0.0674], ["C", 0.6667, 0.5, 0.0674], ["C", 0.8333, 0.8333, 0.0674], ["C", 0.6667, 1.0, 0.0674], ["C", 0.8333, 0.3333, 0.0674], ["C", 0.0, 0.6667, 0.0674], ["C", 0.0, 0.1667, 0.0674], ["Si", 0.1667, 0.5, 0.108], ["Si", 0.3333, 0.8333, 0.108], ["Si", 0.1667, 1.0, 0.108], ["Si", 0.3333, 0.3333, 0.108], ["Si", 0.5, 0.6667, 0.108], ["Si", 0.5, 0.1667, 0.108], ["Si", 0.6667, 0.5, 0.108], ["Si", 0.8333, 0.8333, 0.108], ["Si", 0.6667, 1.0, 0.108], ["Si", 0.8333, 0.3333, 0.108], ["Si", 0.0, 0.6667, 0.108], ["Si", 0.0, 0.1667, 0.108], ["C", 0.1667, 0.6667, 0.1215], ["C", 0.3333, 0.0, 0.1215], ["C", 0.1667, 0.1667, 0.1215], ["C", 0.3333, 0.5, 0.1215], ["C", 0.5, 0.8333, 0.1215], ["C", 0.5, 0.3333, 0.1215], ["C", 0.6667, 0.6667, 0.1215], ["C", 0.8333, 0.0, 0.1215], ["C", 0.6667, 0.1667, 0.1215], ["C", 0.8333, 0.5, 0.1215], ["C", 0.0, 0.8333, 0.1215], ["C", 0.0, 0.3333, 0.1215], ["Si", 0.1667, 0.6667, 0.162], ["Si", 0.3333, 0.0, 0.162], ["Si", 0.1667, 0.1667, 0.162], ["Si", 0.3333, 0.5, 0.162], ["Si", 0.5, 0.8333, 0.162], ["Si", 0.5, 0.3333, 0.162], ["Si", 0.6667, 0.6667, 0.162], ["Si", 0.8333, 0.0, 0.162], ["Si", 0.6667, 0.1667, 0.162], ["Si", 0.8333, 0.5, 0.162], ["Si", 0.0, 0.8333, 0.162], ["Si", 0.0, 0.3333, 0.162], ["C", 1.0, 0.5, 0.1754], ["C", 0.1667, 0.8333, 0.1754], ["C", 0.0, 0.0, 0.1754], ["C", 0.1667, 0.3333, 0.1754], ["C", 0.3333, 0.6667, 0.1754], ["C", 0.3333, 0.1667, 0.1754], ["C", 0.5, 0.5, 0.1754], ["C", 0.6667, 0.8333, 0.1754], ["C", 0.5, 1.0, 0.1754], ["C", 0.6667, 0.3333, 0.1754], ["C", 0.8333, 0.6667, 0.1754], ["C", 0.8333, 0.1667, 0.1754], ["Si", 1.0, 0.5, 0.216], ["Si", 0.1667, 0.8333, 0.216], ["Si", 0.0, 0.0, 0.216], ["Si", 0.1667, 0.3333, 0.216], ["Si", 0.3333, 0.6667, 0.216], ["Si", 0.3333, 0.1667, 0.216], ["Si", 0.5, 0.5, 0.216], ["Si", 0.6667, 0.8333, 0.216], ["Si", 0.5, 1.0, 0.216], ["Si", 0.6667, 0.3333, 0.216], ["Si", 0.8333, 0.6667, 0.216], ["Si", 0.8333, 0.1667, 0.216], ["C", 0.1667, 0.6667, 0.2295], ["C", 0.3333, 0.0, 0.2295], ["C", 0.1667, 0.1667, 0.2295], ["C", 0.3333, 0.5, 0.2295], ["C", 0.5, 0.8333, 0.2295], ["C", 0.5, 0.3333, 0.2295], ["C", 0.6667, 0.6667, 0.2295], ["C", 0.8333, 0.0, 0.2295], ["C", 0.6667, 0.1667, 0.2295], ["C", 0.8333, 0.5, 0.2295], ["C", 0.0, 0.8333, 0.2295], ["C", 0.0, 0.3333, 0.2295], ["H", 0.1667, 0.6667, 0.2525], ["H", 0.3333, 0.0, 0.2525], ["H", 0.1667, 0.1667, 0.2525], ["H", 0.3333, 0.5, 0.2525], ["H", 0.5, 0.8333, 0.2525], ["H", 0.5, 0.3333, 0.2525], ["H", 0.6667, 0.6667, 0.2525], ["H", 0.8333, 0.0, 0.2525], ["H", 0.6667, 0.1667, 0.2525], ["H", 0.8333, 0.5, 0.2525], ["H", 0.0, 0.8333, 0.2525], ["H", 0.0, 0.3333, 0.2525], ["Zr", 0.079, 0.422, 0.712], ["Zr", 0.3773, 0.3544, 0.8868], ["O", 0.4391, 0.4596, 0.7602], ["O", 0.9083, 0.3438, 0.7933], ["O", 0.6684, 0.8504, 0.9654], ["O", 0.3523, 0.3556, 0.669], ["O", 0.7315, 0.0528, 0.7965], ["O", 0.3298, 0.6707, 0.6223], ["O", 0.0095, 0.9983, 0.9647], ["O", 0.3601, 0.8649, 0.6717], ["O", 0.5472, 0.7828, 0.7324], ["Sc", 0.3432, 0.799, 0.8249], ["O", 0.5044, 0.5778, 0.891], ["Zr", 0.9297, 0.1546, 0.7758], ["O", 0.9373, 0.9751, 0.7985], ["O", 0.3066, 0.8242, 0.8689], ["Sc", 0.1713, 0.165, 0.9399], ["O", 0.5832, 0.3853, 0.8781], ["O", 0.31, 0.6155, 0.799], ["O", 0.237, 0.2704, 0.8552], ["O", 0.5036, 0.5167, 0.963], ["O", 0.5359, 0.8239, 0.8438], ["Zr", 0.0972, 0.6261, 0.8733], ["O", 0.124, 0.6538, 0.8295], ["O", 0.9305, 0.4857, 0.7097], ["O", 0.2921, 0.8571, 0.7264], ["O", 0.062, 0.272, 0.6824], ["Sc", 0.6987, 0.2194, 0.8048], ["O", 0.2211, 0.5719, 0.6773], ["O", 0.6862, 0.2084, 0.8462], ["Sc", 0.008, 0.8639, 0.649], ["O", 0.8648, 0.9751, 0.7445], ["O", 0.1637, 0.031, 0.6745], ["O", 0.1114, 0.2734, 0.801], ["O", 0.0735, 0.0007, 0.9115], ["O", 0.1862, 0.3537, 0.6236], ["O", 0.3344, 0.1144, 0.7351], ["O", 0.3216, 0.6445, 0.9634], ["O", 0.0149, 0.4959, 0.9627], ["Zr", 0.1742, 0.69, 0.6489], ["Sc", 0.4464, 0.7466, 0.8847], ["O", 0.8428, 0.7027, 0.6227], ["O", 0.0418, 0.7278, 0.6751], ["Zr", 0.4458, 0.6419, 0.7653], ["O", 0.1598, 0.8419, 0.6222], ["Sc", 0.2176, 0.9653, 0.8868], ["O", 0.6542, 0.7506, 0.7884], ["O", 0.6648, 0.8367, 0.6225], ["O", 0.3721, 0.9167, 0.7915], ["O", 0.7906, 0.7189, 0.9121], ["Sc", 0.3548, 0.5318, 0.6512], ["Zr", 0.9889, 0.8185, 0.9369], ["O", 0.9273, 0.0711, 0.8489], ["Zr", 0.1517, 0.203, 0.6557], ["Zr", 0.1682, 0.4894, 0.9399], ["O", 0.5881, 0.8434, 0.9137], ["Sc", 0.7345, 0.8706, 0.7094], ["O", 0.8974, 0.2783, 0.8992], ["O", 0.0754, 0.4219, 0.8542], ["O", 0.681, 0.5106, 0.6725], ["O", 0.2687, 0.5729, 0.7339], ["Zr", 0.5174, 0.3204, 0.6523], ["O", 0.1638, 0.3268, 0.9656], ["O", 0.0226, 0.5321, 0.6237], ["Sc", 0.6226, 0.689, 0.9383], ["O", 0.782, 0.6914, 0.7299], ["Zr", 0.2428, 0.9274, 0.7636], ["O", 0.0183, 0.029, 0.6238], ["Zr", 0.7383, 0.8996, 0.827], ["O", 0.3501, 0.1796, 0.9094], ["O", 0.6012, 0.1393, 0.9117], ["O", 0.3242, 0.1662, 0.966], ["O", 0.3415, 0.1929, 0.6237], ["O", 0.8679, 0.5261, 0.8747], ["Sc", 0.0308, 0.2433, 0.8769], ["O", 0.6971, 0.0022, 0.6867], ["O", 0.5113, 0.5159, 0.6233], ["O", 0.1434, 0.8275, 0.9638], ["O", 0.5218, 0.6995, 0.6724], ["O", 0.0793, 0.7641, 0.9025], ["Zr", 0.847, 0.8078, 0.767], ["O", 0.6511, 0.3302, 0.9638], ["Zr", 0.1016, 0.4593, 0.8125], ["Zr", 0.4112, 0.2658, 0.7666], ["O", 0.4997, 0.1727, 0.6796], ["O", 0.4954, 0.0055, 0.6218], ["O", 0.0335, 0.8029, 0.7682], ["O", 0.5026, 0.0139, 0.9639], ["O", 0.7999, 0.1371, 0.6242], ["Zr", 0.7255, 0.6083, 0.8764], ["O", 0.6575, 0.3369, 0.6222], ["O", 0.2302, 0.5963, 0.9014], ["O", 0.5832, 0.28, 0.7815], ["O", 0.8219, 0.6876, 0.9647], ["O", 0.7605, 0.7378, 0.8444], ["Zr", 0.7315, 0.2948, 0.8832], ["O", 0.8264, 0.1564, 0.9641], ["O", 0.2502, 0.1099, 0.7899], ["O", 0.005, 0.2784, 0.7423], ["Sc", 0.3816, 0.7398, 0.705], ["Zr", 0.8533, 0.6128, 0.6984], ["Zr", 0.6335, 0.9816, 0.6472], ["O", 0.1624, 0.973, 0.8483], ["Sc", 0.6669, 0.0219, 0.9391], ["O", 0.1945, 0.327, 0.9108], ["Zr", 0.1183, 0.099, 0.8256], ["Sc", 0.6763, 0.6806, 0.6499], ["O", 0.838, 0.8103, 0.6767], ["Zr", 0.3218, 0.0087, 0.6946], ["Sc", 0.4928, 0.1802, 0.9421]]}, "structure_after_r2scan": {"lattice_angstrom": [[9.228, 5.328, 0.0], [-9.228, 5.328, 0.0], [0.0, 0.0, 46.63]], "sites_fractional": [["Si", 0.0013, 0.5025, 0.5888], ["Si", 0.1668, 0.8349, 0.5872], ["Si", 0.0028, 0.0044, 0.5882], ["Si", 0.1686, 0.3355, 0.5883], ["Si", 0.3336, 0.6669, 0.5871], ["Si", 0.3343, 0.1698, 0.5883], ["Si", 0.5018, 0.5008, 0.5873], ["Si", 0.6666, 0.8347, 0.5875], ["Si", 0.4987, 0.0016, 0.5872], ["Si", 0.6667, 0.3336, 0.5874], ["Si", 0.8353, 0.6709, 0.5877], ["Si", 0.8302, 0.1655, 0.589], ["C", 0.1676, 0.6683, 0.5741], ["C", 0.3326, 0.0022, 0.5745], ["C", 0.1677, 0.1693, 0.5746], ["C", 0.3347, 0.5008, 0.5744], ["C", 0.5002, 0.8343, 0.5743], ["C", 0.5005, 0.3348, 0.574], ["C", 0.6672, 0.6684, 0.5745], ["C", 0.8343, 0.0011, 0.575], ["C", 0.667, 0.1675, 0.5741], ["C", 0.8346, 0.5025, 0.5751], ["C", 0.0013, 0.8369, 0.5743], ["C", 0.9993, 0.3334, 0.576], ["Si", 0.1667, 0.6669, 0.5337], ["Si", 0.3331, 0.0005, 0.5338], ["Si", 0.1668, 0.167, 0.5339], ["Si", 0.3334, 0.4998, 0.5337], ["Si", 0.5, 0.8333, 0.5337], ["Si", 0.4998, 0.3334, 0.5337], ["Si", 0.6666, 0.6669, 0.5337], ["Si", 0.8336, 0.0002, 0.5341], ["Si", 0.6669, 0.1668, 0.5338], ["Si", 0.8337, 0.5004, 0.5341], ["Si", 0.0002, 0.8341, 0.5338], ["Si", 0.9995, 0.333, 0.5345], ["C", 0.1667, 0.5, 0.5203], ["C", 0.3333, 0.8333, 0.5203], ["C", 0.1667, 1.0, 0.5203], ["C", 0.3333, 0.3333, 0.5203], ["C", 0.5, 0.6667, 0.5203], ["C", 0.5, 0.1667, 0.5203], ["C", 0.6667, 0.5, 0.5203], ["C", 0.8333, 0.8333, 0.5203], ["C", 0.6667, 1.0, 0.5203], ["C", 0.8333, 0.3333, 0.5203], ["C", 0.0, 0.6667, 0.5203], ["C", 0.0, 0.1667, 0.5203], ["Si", 0.1667, 0.5, 0.4797], ["Si", 0.3333, 0.8333, 0.4797], ["Si", 0.1667, 1.0, 0.4797], ["Si", 0.3333, 0.3333, 0.4797], ["Si", 0.5, 0.6667, 0.4797], ["Si", 0.5, 0.1667, 0.4797], ["Si", 0.6667, 0.5, 0.4797], ["Si", 0.8333, 0.8333, 0.4797], ["Si", 0.6667, 1.0, 0.4797], ["Si", 0.8333, 0.3333, 0.4797], ["Si", 0.0, 0.6667, 0.4797], ["Si", 0.0, 0.1667, 0.4797], ["C", 0.1667, 0.6667, 0.4662], ["C", 0.3333, 0.0, 0.4662], ["C", 0.1667, 0.1667, 0.4662], ["C", 0.3333, 0.5, 0.4662], ["C", 0.5, 0.8333, 0.4662], ["C", 0.5, 0.3333, 0.4662], ["C", 0.6667, 0.6667, 0.4662], ["C", 0.8333, 0.0, 0.4662], ["C", 0.6667, 0.1667, 0.4662], ["C", 0.8333, 0.5, 0.4662], ["C", 0.0, 0.8333, 0.4662], ["C", 0.0, 0.3333, 0.4662], ["Si", 0.1667, 0.6667, 0.4257], ["Si", 0.3333, 0.0, 0.4257], ["Si", 0.1667, 0.1667, 0.4257], ["Si", 0.3333, 0.5, 0.4257], ["Si", 0.5, 0.8333, 0.4257], ["Si", 0.5, 0.3333, 0.4257], ["Si", 0.6667, 0.6667, 0.4257], ["Si", 0.8333, 0.0, 0.4257], ["Si", 0.6667, 0.1667, 0.4257], ["Si", 0.8333, 0.5, 0.4257], ["Si", 0.0, 0.8333, 0.4257], ["Si", 0.0, 0.3333, 0.4257], ["C", 1.0, 0.5, 0.4123], ["C", 0.1667, 0.8333, 0.4123], ["C", 0.0, 0.0, 0.4123], ["C", 0.1667, 0.3333, 0.4123], ["C", 0.3333, 0.6667, 0.4123], ["C", 0.3333, 0.1667, 0.4123], ["C", 0.5, 0.5, 0.4123], ["C", 0.6667, 0.8333, 0.4123], ["C", 0.5, 1.0, 0.4123], ["C", 0.6667, 0.3333, 0.4123], ["C", 0.8333, 0.6667, 0.4123], ["C", 0.8333, 0.1667, 0.4123], ["Si", 1.0, 0.5, 0.3717], ["Si", 0.1667, 0.8333, 0.3717], ["Si", 0.0, 0.0, 0.3717], ["Si", 0.1667, 0.3333, 0.3717], ["Si", 0.3333, 0.6667, 0.3717], ["Si", 0.3333, 0.1667, 0.3717], ["Si", 0.5, 0.5, 0.3717], ["Si", 0.6667, 0.8333, 0.3717], ["Si", 0.5, 1.0, 0.3717], ["Si", 0.6667, 0.3333, 0.3717], ["Si", 0.8333, 0.6667, 0.3717], ["Si", 0.8333, 0.1667, 0.3717], ["C", 0.1667, 0.6667, 0.3582], ["C", 0.3333, 0.0, 0.3582], ["C", 0.1667, 0.1667, 0.3582], ["C", 0.3333, 0.5, 0.3582], ["C", 0.5, 0.8333, 0.3582], ["C", 0.5, 0.3333, 0.3582], ["C", 0.6667, 0.6667, 0.3582], ["C", 0.8333, 0.0, 0.3582], ["C", 0.6667, 0.1667, 0.3582], ["C", 0.8333, 0.5, 0.3582], ["C", 0.0, 0.8333, 0.3582], ["C", 0.0, 0.3333, 0.3582], ["H", 0.1667, 0.6667, 0.3352], ["H", 0.3333, 0.0, 0.3352], ["H", 0.1667, 0.1667, 0.3352], ["H", 0.3333, 0.5, 0.3352], ["H", 0.5, 0.8333, 0.3352], ["H", 0.5, 0.3333, 0.3352], ["H", 0.6667, 0.6667, 0.3352], ["H", 0.8333, 0.0, 0.3352], ["H", 0.6667, 0.1667, 0.3352], ["H", 0.8333, 0.5, 0.3352], ["H", 0.0, 0.8333, 0.3352], ["H", 0.0, 0.3333, 0.3352], ["Si", 0.0013, 0.4969, 0.9985], ["Si", 0.1629, 0.8296, 0.9991], ["Si", 0.9986, 0.9951, 0.0001], ["Si", 0.1653, 0.3279, 0.0017], ["Si", 0.3326, 0.6629, 0.9999], ["Si", 0.3321, 0.1649, 0.0017], ["Si", 0.4988, 0.4994, 0.9989], ["Si", 0.6685, 0.8354, 0.0005], ["Si", 0.5013, 0.9994, 0.9995], ["Si", 0.6647, 0.3315, 0.9987], ["Si", 0.8298, 0.6669, 0.0001], ["Si", 0.832, 0.1637, 0.9989], ["C", 0.1663, 0.6648, 0.0126], ["C", 0.3323, 0.9966, 0.0128], ["C", 0.1645, 0.1622, 0.0141], ["C", 0.3322, 0.4971, 0.0135], ["C", 0.4988, 0.8316, 0.0127], ["C", 0.4996, 0.3335, 0.0132], ["C", 0.6641, 0.6658, 0.0135], ["C", 0.8348, 0.9997, 0.0135], ["C", 0.6667, 0.1661, 0.0131], ["C", 0.8338, 0.4992, 0.0115], ["C", 0.9985, 0.8304, 0.0138], ["C", 0.9987, 0.3309, 0.013], ["Si", 0.1663, 0.6662, 0.0535], ["Si", 0.3332, 0.9989, 0.0537], ["Si", 0.1659, 0.1656, 0.0544], ["Si", 0.3335, 0.4996, 0.0539], ["Si", 0.4995, 0.833, 0.0537], ["Si", 0.5002, 0.3338, 0.0537], ["Si", 0.666, 0.6664, 0.0539], ["Si", 0.8338, 0.0, 0.0539], ["Si", 0.6667, 0.1667, 0.0535], ["Si", 0.8336, 0.4996, 0.0531], ["Si", 0.9996, 0.8328, 0.054], ["Si", 0.9992, 0.3328, 0.0537], ["C", 0.1667, 0.5, 0.0674], ["C", 0.3333, 0.8333, 0.0674], ["C", 0.1667, 1.0, 0.0674], ["C", 0.3333, 0.3333, 0.0674], ["C", 0.5, 0.6667, 0.0674], ["C", 0.5, 0.1667, 0.0674], ["C", 0.6667, 0.5, 0.0674], ["C", 0.8333, 0.8333, 0.0674], ["C", 0.6667, 1.0, 0.0674], ["C", 0.8333, 0.3333, 0.0674], ["C", 0.0, 0.6667, 0.0674], ["C", 0.0, 0.1667, 0.0674], ["Si", 0.1667, 0.5, 0.108], ["Si", 0.3333, 0.8333, 0.108], ["Si", 0.1667, 1.0, 0.108], ["Si", 0.3333, 0.3333, 0.108], ["Si", 0.5, 0.6667, 0.108], ["Si", 0.5, 0.1667, 0.108], ["Si", 0.6667, 0.5, 0.108], ["Si", 0.8333, 0.8333, 0.108], ["Si", 0.6667, 1.0, 0.108], ["Si", 0.8333, 0.3333, 0.108], ["Si", 0.0, 0.6667, 0.108], ["Si", 0.0, 0.1667, 0.108], ["C", 0.1667, 0.6667, 0.1215], ["C", 0.3333, 0.0, 0.1215], ["C", 0.1667, 0.1667, 0.1215], ["C", 0.3333, 0.5, 0.1215], ["C", 0.5, 0.8333, 0.1215], ["C", 0.5, 0.3333, 0.1215], ["C", 0.6667, 0.6667, 0.1215], ["C", 0.8333, 0.0, 0.1215], ["C", 0.6667, 0.1667, 0.1215], ["C", 0.8333, 0.5, 0.1215], ["C", 0.0, 0.8333, 0.1215], ["C", 0.0, 0.3333, 0.1215], ["Si", 0.1667, 0.6667, 0.162], ["Si", 0.3333, 0.0, 0.162], ["Si", 0.1667, 0.1667, 0.162], ["Si", 0.3333, 0.5, 0.162], ["Si", 0.5, 0.8333, 0.162], ["Si", 0.5, 0.3333, 0.162], ["Si", 0.6667, 0.6667, 0.162], ["Si", 0.8333, 0.0, 0.162], ["Si", 0.6667, 0.1667, 0.162], ["Si", 0.8333, 0.5, 0.162], ["Si", 0.0, 0.8333, 0.162], ["Si", 0.0, 0.3333, 0.162], ["C", 1.0, 0.5, 0.1754], ["C", 0.1667, 0.8333, 0.1754], ["C", 0.0, 0.0, 0.1754], ["C", 0.1667, 0.3333, 0.1754], ["C", 0.3333, 0.6667, 0.1754], ["C", 0.3333, 0.1667, 0.1754], ["C", 0.5, 0.5, 0.1754], ["C", 0.6667, 0.8333, 0.1754], ["C", 0.5, 1.0, 0.1754], ["C", 0.6667, 0.3333, 0.1754], ["C", 0.8333, 0.6667, 0.1754], ["C", 0.8333, 0.1667, 0.1754], ["Si", 1.0, 0.5, 0.216], ["Si", 0.1667, 0.8333, 0.216], ["Si", 0.0, 0.0, 0.216], ["Si", 0.1667, 0.3333, 0.216], ["Si", 0.3333, 0.6667, 0.216], ["Si", 0.3333, 0.1667, 0.216], ["Si", 0.5, 0.5, 0.216], ["Si", 0.6667, 0.8333, 0.216], ["Si", 0.5, 1.0, 0.216], ["Si", 0.6667, 0.3333, 0.216], ["Si", 0.8333, 0.6667, 0.216], ["Si", 0.8333, 0.1667, 0.216], ["C", 0.1667, 0.6667, 0.2295], ["C", 0.3333, 0.0, 0.2295], ["C", 0.1667, 0.1667, 0.2295], ["C", 0.3333, 0.5, 0.2295], ["C", 0.5, 0.8333, 0.2295], ["C", 0.5, 0.3333, 0.2295], ["C", 0.6667, 0.6667, 0.2295], ["C", 0.8333, 0.0, 0.2295], ["C", 0.6667, 0.1667, 0.2295], ["C", 0.8333, 0.5, 0.2295], ["C", 0.0, 0.8333, 0.2295], ["C", 0.0, 0.3333, 0.2295], ["H", 0.1667, 0.6667, 0.2525], ["H", 0.3333, 0.0, 0.2525], ["H", 0.1667, 0.1667, 0.2525], ["H", 0.3333, 0.5, 0.2525], ["H", 0.5, 0.8333, 0.2525], ["H", 0.5, 0.3333, 0.2525], ["H", 0.6667, 0.6667, 0.2525], ["H", 0.8333, 0.0, 0.2525], ["H", 0.6667, 0.1667, 0.2525], ["H", 0.8333, 0.5, 0.2525], ["H", 0.0, 0.8333, 0.2525], ["H", 0.0, 0.3333, 0.2525], ["Zr", 0.0701, 0.3927, 0.7117], ["Zr", 0.3715, 0.3257, 0.886], ["O", 0.4327, 0.4253, 0.7613], ["O", 0.9048, 0.3075, 0.7954], ["O", 0.6737, 0.8468, 0.9653], ["O", 0.3498, 0.337, 0.6688], ["O", 0.7286, 0.0179, 0.7964], ["O", 0.3271, 0.6569, 0.6226], ["O", 0.0088, 0.9893, 0.9645], ["O", 0.3537, 0.8405, 0.6719], ["O", 0.5377, 0.7505, 0.7334], ["Sc", 0.3365, 0.7581, 0.8251], ["O", 0.5022, 0.5494, 0.8895], ["Zr", 0.9242, 0.1186, 0.7752], ["O", 0.9316, 0.9362, 0.7978], ["O", 0.3057, 0.7951, 0.869], ["Sc", 0.1713, 0.1496, 0.94], ["O", 0.5784, 0.3526, 0.8786], ["O", 0.3028, 0.57, 0.8012], ["O", 0.2286, 0.2303, 0.8549], ["O", 0.5021, 0.5119, 0.9637], ["O", 0.5316, 0.7875, 0.8433], ["Zr", 0.095, 0.599, 0.875], ["O", 0.1194, 0.6107, 0.8315], ["O", 0.9221, 0.457, 0.7088], ["O", 0.2893, 0.8299, 0.7255], ["O", 0.0567, 0.2448, 0.6825], ["Sc", 0.6933, 0.182, 0.8048], ["O", 0.2132, 0.5485, 0.6773], ["O", 0.6726, 0.1707, 0.8458], ["Sc", 0.0036, 0.8454, 0.6491], ["O", 0.8565, 0.9411, 0.7442], ["O", 0.165, 0.0123, 0.6741], ["O", 0.1049, 0.2325, 0.801], ["O", 0.0714, 0.9823, 0.9107], ["O", 0.1823, 0.3398, 0.6238], ["O", 0.333, 0.0847, 0.735], ["O", 0.3249, 0.643, 0.9643], ["O", 0.0206, 0.491, 0.9629], ["Zr", 0.1699, 0.671, 0.6487], ["Sc", 0.4484, 0.7204, 0.8849], ["O", 0.8384, 0.6915, 0.6227], ["O", 0.0355, 0.7067, 0.6748], ["Zr", 0.4308, 0.6037, 0.7653], ["O", 0.1575, 0.8277, 0.6227], ["Sc", 0.2211, 0.9418, 0.8871], ["O", 0.6488, 0.7146, 0.7885], ["O", 0.6624, 0.8351, 0.6237], ["O", 0.3592, 0.8654, 0.7902], ["O", 0.7894, 0.6947, 0.9121], ["Sc", 0.3494, 0.5124, 0.6509], ["Zr", 0.9886, 0.8034, 0.9368], ["O", 0.9222, 0.0271, 0.8486], ["Zr", 0.1516, 0.1837, 0.6549], ["Zr", 0.1771, 0.4826, 0.942], ["O", 0.5884, 0.8231, 0.9137], ["Sc", 0.7222, 0.8384, 0.7091], ["O", 0.8492, 0.173, 0.9005], ["O", 0.0477, 0.3708, 0.8579], ["O", 0.6747, 0.4912, 0.6717], ["O", 0.2612, 0.5413, 0.734], ["Zr", 0.5142, 0.3024, 0.6519], ["O", 0.167, 0.3179, 0.966], ["O", 0.0167, 0.518, 0.6236], ["Sc", 0.6309, 0.6811, 0.9399], ["O", 0.7714, 0.6584, 0.7291], ["Zr", 0.2366, 0.8915, 0.7629], ["O", 0.0157, 0.0142, 0.6241], ["Zr", 0.7312, 0.8558, 0.8259], ["O", 0.3442, 0.1565, 0.9102], ["O", 0.5882, 0.1189, 0.9115], ["O", 0.327, 0.1616, 0.9664], ["O", 0.3374, 0.1807, 0.6235], ["O", 0.8652, 0.4881, 0.879], ["Sc", 0.0152, 0.1886, 0.8791], ["O", 0.6848, 0.9715, 0.6868], ["O", 0.5082, 0.5051, 0.6233], ["O", 0.1445, 0.8223, 0.964], ["O", 0.5145, 0.6673, 0.6747], ["O", 0.081, 0.743, 0.9032], ["Zr", 0.8393, 0.7715, 0.7661], ["O", 0.6502, 0.3241, 0.9639], ["Zr", 0.0932, 0.4126, 0.8159], ["Zr", 0.4047, 0.2305, 0.7671], ["O", 0.5009, 0.1502, 0.6781], ["O", 0.4964, 0.997, 0.6221], ["O", 0.0269, 0.7679, 0.7665], ["O", 0.5097, 0.0077, 0.9639], ["O", 0.811, 0.1439, 0.6242], ["Zr", 0.7201, 0.5742, 0.8776], ["O", 0.656, 0.3264, 0.6221], ["O", 0.2294, 0.5706, 0.9017], ["O", 0.5754, 0.2421, 0.7821], ["O", 0.8213, 0.682, 0.9651], ["O", 0.7571, 0.6994, 0.8446], ["Zr", 0.7279, 0.2569, 0.8828], ["O", 0.8264, 0.1539, 0.9642], ["O", 0.2459, 0.0696, 0.79], ["O", 0.9946, 0.2507, 0.7426], ["Sc", 0.3769, 0.712, 0.7047], ["Zr", 0.8467, 0.5861, 0.6974], ["Zr", 0.6462, 0.9935, 0.6469], ["O", 0.1589, 0.9359, 0.8486], ["Sc", 0.6827, 0.0205, 0.9363], ["O", 0.1896, 0.3021, 0.9101], ["Zr", 0.1101, 0.058, 0.8256], ["Sc", 0.6711, 0.6674, 0.6497], ["O", 0.8335, 0.7886, 0.6771], ["Zr", 0.3215, 0.9867, 0.6939], ["Sc", 0.4932, 0.1677, 0.943]]}, "definitions": "The barrier for holes is the channel's valence edge less the insulator's, and that for electrons is the insulator's conduction edge less the channel's. By our own rule, the glass's valence edge passes over one filled level for every 20 anions, which in oxides usually puts it 0.2 to 0.7 eV under the highest, and with nitrogen can put it further. Its conduction edge passes over up to as many empty levels that are spread over fewer than ten atoms.", "run_times": ["r²SCAN and HSE06 on the channel's crystal (8 atoms): 8 s on 16 vCPUs (Intel Xeon).", "melt, quench and vibrations of the glass with PET-MAD, 6 runs (98 atoms): 1,811 to 2,428 s each on 4 vCPUs (AMD EPYC).", "r²SCAN relaxation of the glass in the DFT code, 6 runs (98 atoms): 125 to 551 s each on 16 vCPUs (AMD EPYC, Intel Xeon).", "levels of the glass in the DFT code, once with HSE06 and twice with dielectric-dependent PBE0, 6 runs (98 atoms): 196 to 336 s each on 16 vCPUs (AMD EPYC, Intel Xeon).", "melt and quench of the insulator on the channel with PET-MAD, 10 runs (278 atoms): 1,213 to 1,682 s each on 16 vCPUs (AMD EPYC).", "r²SCAN relaxation of the stack in the DFT code, 10 runs (374 atoms): 257 to 513 s each on 16 vCPUs (Intel Xeon)."]}